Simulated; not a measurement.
{"formula": "V2O5", "space_group": "Cmcm", "property": "point defect", "of": {"defect": "interstitial V"}, "method": {"name": "r²SCAN+rVV10 supercell at one k-point, searched from several starting structures in PBEsol, corrected for its size, and set against HSE06's band edges", "program": "VASP 6.6.1, with our DFT code for the band edges and the permittivity, and pydefect 0.10.1 for the correction"}, "notes": ["Charges from +5 to −1 were calculated, in a supercell of 70 atoms whose images lie 9.7 Å apart. There, at one mean-value k-point, away from Γ, VASP relaxed 31 defect structures with PBEsol, and then, with r²SCAN+rVV10, the best at each charge that the defect held. A relaxation stops, often at its first step in the second functional, once it is predicted to gain under 4 meV more in the first or 8 meV in the second, and that gain is counted. One that runs out of steps may have up to 50 meV left. The size correction (after Kumagai and Oba) uses a static permittivity of 3.4 to 17.3 by axis.", "Only its likeliest places were calculated, so a lower one may have been missed. Only the nearest neighbours are listed, so longer bonds may be left out.", "The remaining notes are on the crystal's structure and ground state.", "In our tests on thirteen oxides of pentavalent V, the gap in r²SCAN was from 13% narrower than the measured one to 30% wider, and more often wider."], "caution": "Some of these results are doubtful; see the notes after them.", "structure": {"cell": {"a": 3.529, "b": 9.737, "c": 11.371}, "sites": [["V", "8f", 0, 0.2031, 0.1047], ["O", "4c", 0, 0.2706, 0.25], ["O", "8f", 0, 0.0433, 0.1197], ["O", "8f", 0, 0.2506, 0.5682]], "relaxed_in": "r²SCAN+rVV10", "starting_structure": "a calculated one from the Alexandria database"}, "values": {"stable_charges": null, "transition_levels": null, "formation_energy_with_fermi_level_at_valence_band_top_eV": null, "formation_energy_with_fermi_level_in_mid_gap_eV": null}, "ground_state": {"method": "r²SCAN+rVV10", "program": "our DFT code", "energy_above_hull_meV_per_atom": 58, "magnetic_order": "none"}, "notes_on_the_results": {"notes": ["The band edges are HSE06's, by our DFT code, 3.7 eV apart. Aligned by the mean electrostatic potential, HSE06's valence-band top lies 0.62 eV below r²SCAN+rVV10's, and its conduction-band bottom 0.63 eV above r²SCAN+rVV10's, whose gap is 2.46 eV with the supercell's settings. Unless it is said below, a deep level stays put while those edges move, so its depth changes by that edge's shift.", "The defect's levels aren't settled, since at a charge of +5 the whole cell rearranged. Started from the same rearrangement, the perfect supercell gains nothing that matters in PBEsol, so the rearrangement is the defect's own, and reaches too far for this cell.", "The study goes on without counting those runs of the defect, so none of the numbers below is settled. As the Fermi level rises through the gap, the defect's charge goes from +5 to +4, then +3, then +2, then +1, then 0. (+5/+4) lies 0.78 eV above the valence-band top and 2.92 eV below the conduction-band bottom. (+4/+3) lies 1.47 eV above the valence-band top and 2.24 eV below the conduction-band bottom. (+3/+2) lies 1.91 eV above the valence-band top and 1.79 eV below the conduction-band bottom. (+2/+1) lies 2.43 eV above the valence-band top and 1.27 eV below the conduction-band bottom. (+1/0) lies 2.76 eV above the valence-band top and 0.94 eV below the conduction-band bottom. But one of the defect's orbitals is on the border between those that move with their band edge and those that don't, which leaves its donor level (between 0.32 and 0.94 eV below the conduction-band bottom) unsettled.", "At a charge of +3, with two unpaired electrons and 49% of the atoms' spin on one V, it has 5 O at 1.83 to 1.94 Å. At a charge of +2, with three unpaired electrons and 33% of the atoms' spin on one V, it has 5 O at 1.84 to 1.93 Å. At a charge of +4, with one unpaired electron and 54% of the atoms' spin on one V, it has 5 O at 1.74 to 1.88 Å. At a charge of +1, with four unpaired electrons, it has 5 O at 1.86 to 1.92 Å. At a charge of +5, it has 5 O at 1.73 to 1.84 Å.", "Formation energy, not settled: 2.30 eV with the Fermi level in mid-gap (−5.50 eV at the valence-band top and 3.85 eV at the conduction-band bottom), with a chemical potential, counted from the element at 0 K, of −8.16 eV for V, in equilibrium with solid V₃O₇ from the Materials Project. By these energies the crystal can't form from O₂ at 1000 K and 1 bar (−1.10 eV for O), so the growth that needs the least of that gas is taken, whether or not it is the best. Where the energy is below zero, the defect would form until it had moved the Fermi level.", "At a charge of +2 the defect can capture a hole from the valence-band top, which frees 1.91 eV. Its luminescence isn't settled, since its levels aren't, so these numbers are only for information. The atoms then move, by 1.1 amu^½ Å in mass-weighted distance, and give 0.47 eV to phonons, so the emission peaks at 1.45 eV. Of that relaxation, 0.31 eV is the correction for the cell's size, mostly for the ions' polarisation beyond it. The motion and its forces are only those within the cell. By the forces that set off that motion, the phonons' mean energy is 79 meV, and so the Huang–Rhys factor is 6.0. That makes the band 0.45 eV wide at half its height in the cold, and 0.47 eV at 300 K. The two states' parabolas cross 1.1 eV up, which is the classical barrier to capture without light. Any error in HSE06's gap passes into these energies.", "At a charge of +5 and +3 at least one starting structure didn't settle, or rearranged the whole cell, and is left out. Where V has a partly filled d or f shell, its levels are less sure, since r²SCAN misplaces such a shell. At a charge of +5 the correction for the cell's size is 4.3 eV. It takes the charge as a point, and hasn't been tested here at so high a charge, so what rests on that state is less sure than usual.", "These further numbers aren't settled. Another state at a charge of +5 isn't counted, since the whole cell rearranged. If it is counted, then by r²SCAN+rVV10's own states, at +5, +4, +3, +2, +1, 0 and −1, (+5/+4) lies 1.09 eV above the valence-band top.", "The remaining notes are on the crystal's structure and ground state.", "The crystal lies 58 meV per atom above another structure of this formula, one from our own calculations in space group P4/n.", "Another structure of this formula, a measured one (COD 2020756) in space group Pmmn, lies 44 meV per atom below the crystal."], "on_the_method": {"known_error": "This sort of defect wasn't checked systematically, but donors' levels deeper than 0.1 eV were 0.4 eV from measured ones on average, and anion vacancies' 0.6 eV; formation energies were 0.5 eV off for Schottky and Frenkel pairs, nearly all in halides, and a like calculation of neutral oxygen vacancies was 0.8 eV off."}}, "run_times": {"this_property": ["Our DFT code, r²SCAN single point, 2 runs (14 atoms): 4 s (48 k-points) and 14 s (192 k-points) on 4 vCPUs (AMD EPYC).", "Our DFT code, r²SCAN single point with band energies, 4 runs (14 atoms, 48 k-points): from 6 s (bands at 10 k-points) to 15 s (bands at 77 k-points) on 4 vCPUs (AMD EPYC), summing to 40 s.", "Our DFT code, HSE06 single point with band energies (14 atoms, 54 k-points, bands at 5 k-points): 76 s on 16 vCPUs (AMD EPYC).", "Our DFT code, r²SCAN single point with band energies (14 atoms, 96 k-points, bands at 4 k-points): 9 s on 4 vCPUs (AMD EPYC).", "Our DFT code, r²SCAN DFPT Γ-point phonons, permittivity and Born charges with their ground state (14 atoms, 80 k-points, further k-points of its own for the field's response): 30 s on 16 vCPUs (Intel Xeon).", "pydefect, finite-size charge corrections, 38 runs: 2 to 4 s each on 4 vCPUs (AMD EPYC), summing to 99 s.", "Its runs, timed or not, include those on the perfect crystal, and any on an element, but not those behind its hull of competing phases."]}}